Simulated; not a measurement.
{"formula": "Cu9Fe9S16", "space_group": "P-42m", "property": "magnetic moments under pressure", "method": {"name": "r²SCAN, from cells of slightly less and more volume with the shape and atoms relaxed, at 0 K", "program": "dft", "known_error": "In our tests of r²SCAN on three strongly magnetic metals, the net moment's fall with pressure was within 12% of the measured one in two of them, but three times too small in YFe₂, and in 29 crystals whose d ln m/d ln V was 1 or more, another meta-GGA found no magnetic order in half, and typically differed by a factor of two in the rest."}, "notes": ["The remaining notes are on the crystal's structure and ground state.", "In square sheets of Fe in tetrahedra, r²SCAN gives moments that are too large, and often a gap. Real crystals with such sheets are mostly metals, with smaller moments or, as in FeSe and LiFeAs, no magnetic order.", "r²SCAN can give a metal moments that are too large, or that the real one lacks, and can choose the wrong order."], "caution": "The crystal's structure or ground state is in some doubt; see the notes after the results.", "values": {"log_moment_slope_with_log_volume": 0.44, "hydrostatic_bulk_modulus_GPa": 78.9}, "structure": {"cell": {"a": 10.511, "c": 5.37}, "sites": [["Cu", "1a", 0, 0, 0], ["Cu", "4j", 0.2428, 0.5, 0.5], ["Cu", "4n", 0.2516, 0.2516, 0.0109], ["Fe", "1b", 0.5, 0.5, 0.5], ["Fe", "1c", 0, 0, 0.5], ["Fe", "1d", 0.5, 0.5, 0], ["Fe", "2e", 0.5, 0, 0], ["Fe", "4k", 0.2581, 0, 0.5], ["S", "4n", 0.1272, 0.1272, 0.7434], ["S", "4n", 0.3754, 0.3754, 0.7486], ["S", "8o", 0.1232, 0.3752, 0.2436]], "relaxed_in": "r²SCAN", "starting_structure": "a measured one from the Crystallography Open Database"}, "ground_state": {"method": "r²SCAN", "program": "dft", "energy_above_hull_meV_per_atom": 32, "magnetic_order": "ferrimagnetic", "kind_of_order_is_decided_in_this_method": false}, "notes_on_the_results": {"notes": ["With 2% less and more volume (steps of 0.02 in ln V), and the shape and atoms relaxed, in the same magnetic order, the pressure changes by +1.65 and −1.50 GPa, which is a bulk modulus of 78.9 GPa. Each 1% of volume changes a by 0.35% and c by 0.30%.", "The integral of the spin density's size, which is 0.97 μB per atom, changes by −0.91% when squeezed and by +0.84% when stretched, so d ln m/d ln V is 0.44. The net moment changes by −0.079 and +0.110 μB per formula unit.", "The remaining notes are on the crystal's structure and ground state.", "The magnetic order is undecided, since the lowest states are too close to rank with confidence.", "In its magnetic order, a distortion strains the crystal by up to 0.6% and shifts atoms by up to 0.03 Å, which is averaged out in the structure that is given."]}, "run_times": {"this_property": ["r²SCAN relaxation in a fixed cell, 6 runs (34 atoms, 160 k-points, spin-polarised): from 4.2 min (3 steps) to 7.3 min (4 steps) on 16 vCPUs (AMD EPYC), summing to 35 min."]}}